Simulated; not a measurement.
{"formula": "Cu2GaAlSe4", "space_group": "I-42m", "property": "point defect", "of": {"defect": "Se vacancy"}, "method": {"name": "HSE06 supercell at one k-point, with the atoms held where r²SCAN left them after a search in PBEsol, and corrected for its size", "program": "VASP 6.6.1, with our DFT code for the band gap and the permittivities, and pydefect 0.10.1 for the correction", "known_error": "Seven anion vacancies' levels were 0.5 eV from measured ones on average."}, "notes": ["Charges from +2 to −2 were calculated, in a supercell of 48 atoms whose images lie 10.4 Å apart. There, at one mean-value k-point, away from Γ, VASP relaxed 13 defect structures with PBEsol, and then, with r²SCAN, the best at each charge that the defect held. A relaxation stops, often at its first step in the second functional, once it is predicted to gain under 4 meV more in the first or 8 meV in the second, and that gain is counted. One that runs out of steps may have up to 50 meV left. The size correction (after Kumagai and Oba) uses a static permittivity of 9.9 to 10.7 by axis.", "Only the nearest neighbours are listed, so longer bonds may be left out.", "The remaining notes are on the crystal's structure and ground state.", "r²SCAN puts Cu's and Ag's filled d levels too high, so such a compound's gap is typically 0.6 to 1.1 eV too narrow, and can close."], "caution": "Some of these results are doubtful; see the notes after them.", "structure": {"cell": {"a": 5.542, "c": 11.294}, "sites": [["Cu", "4d", 0, 0.5, 0.25], ["Ga", "2a", 0, 0, 0], ["Al", "2b", 0, 0, 0.5], ["Se", "8i", 0.2481, 0.2481, 0.3728]], "relaxed_in": "r²SCAN", "starting_structure": "a calculated one from the Alexandria database"}, "values": {"host_band_gap_eV": 1.37}, "ground_state": {"method": "r²SCAN", "program": "our DFT code", "energy_above_hull_meV_per_atom": 13, "magnetic_order": "none"}, "notes_on_the_results": {"notes": ["VASP then ran HSE06 on five of the defect's structures and on the perfect cell, with the atoms held. Those are the states that were stable in r²SCAN or might become so, and the hybrid hasn't tested any other charge. The valence-band top is the perfect cell's highest level, moved by r²SCAN's step from its k-point to the true top, and the gap of 1.4 eV is HSE06's by our DFT code.", "The study in r²SCAN has these doubts. A separate search, for the crystal's doping limits, found this defect lower, with a formation energy at the valence-band top of 3.07 eV at a charge of −1. So which charges are stable isn't settled, nor is any level or energy that this undercuts. The hybrid ran only on its structures, so a level beside a charge of 0, −1 and −2 isn't settled here either.", "As the Fermi level rises through the gap, the defect's charge seems to go from +2 to 0, then −2. (+2/0) isn't settled, and came out 0.27 eV above the valence-band top and 1.10 eV below the conduction-band bottom. It takes more than one electron at once (negative U), and there the charge +1 lies 0.71 eV higher. (0/−2) isn't settled, and came out 1.12 eV above the valence-band top and 0.25 eV below the conduction-band bottom. It takes more than one electron at once (negative U), and there the charge −1 lies 0.46 eV higher.", "Counting from the valence-band top, the study from r²SCAN's energies, in the same gap, has (+2/0) at 0.24 eV; (0/−2) at 1.04 eV. Not all of that study's levels are settled.", "At a charge of +2, one Al atom nearby moves 1.2 Å away from the site, and then has 3 Se at 2.37 Å and 2 Cu at 2.78 to 2.84 Å. At a charge of 0, its 2 nearest Cu (at first 2.40 Å away) move about 0.6 Å outwards, its nearest Al (at first 2.42 Å away) moves about 0.25 Å inwards, and its nearest Ga (at first 2.44 Å away) moves about 0.55 Å inwards. At a charge of −2, one Cu atom nearby moves 1.4 Å towards the site, and then has 1 Cu at 2.35 Å, 1 Al at 2.48 Å, 1 Se at 2.48 Å and 1 Ga at 2.54 Å, while one other Cu atom moves 1.4 Å towards the site.", "That near the valence-band top, and at so high a charge, (+2/0) may not lie in the gap at all, given the error of the correction for the cell's size. That near the conduction-band bottom, and at so high a charge, (0/−2) may not lie in the gap at all, given the error of the correction for the cell's size. Not every starting structure settled in the search for a distortion that traps an electron at a charge of +2, so a lower state at a charge of +1 may have been missed.", "The remaining notes are on the crystal's structure and ground state.", "Another structure of this formula, one from the Materials Project in space group I-4, lies 12 meV per atom below the crystal."]}, "run_times": {"this_property": ["Our DFT code, r²SCAN single point (8 atoms, 75 k-points): 7 s on 4 vCPUs (AMD EPYC).", "Our DFT code, HSE06 single point with band energies (8 atoms, 5×5×5 k-mesh, bands at 1 k-point): 75 s on 16 vCPUs (AMD EPYC).", "Our DFT code, r²SCAN single point with band energies (8 atoms, 147 k-points, bands at 4 k-points): 8 s on 4 vCPUs (AMD EPYC).", "Our DFT code, r²SCAN DFPT Γ-point phonons, permittivity and Born charges with their ground state (8 atoms, 245 k-points, further k-points of its own for the field's response): 2.5 min on 16 vCPUs (Intel Xeon).", "pydefect, finite-size charge corrections, 22 runs: 2 to 4 s each on 4 vCPUs (AMD EPYC), summing to 60 s.", "Its runs, timed or not, include those on the perfect crystal, and the semilocal search for the defect's structures."]}}